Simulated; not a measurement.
{"formula": "C13H9IN2O6", "space_group": "P-1", "property": "refractive index and optical absorption", "method": {"name": "r²SCAN+rVV10 by independent particles, moved to HSE06's gap, without excitons, local fields, phonons or spin–orbit coupling", "program": "dft", "known_error": "In our tests on three crystals of molecules or rare-gas atoms the refractive index was 6 to 9% too high, partly because their relaxed cells are denser than the measured ones."}, "notes": ["Local fields, which are strong in a molecule or a molecular ion, would lower the index most along its bonds, and can halve the birefringence, though they hardly changed a carbonate's. If p, d or f levels of I form a band edge, spin–orbit coupling mixes them, which can brighten a weak or forbidden transition, though not one that parity forbids, and can shrink the spread between polarisations.", "The onsets rest on HSE06's gap, which is too narrow in such crystals, and leave out excitons, which lower a real edge and so take back much of that error, or reverse it. In our two tests, that gap lay 0.3 and 0.4 eV above the measured edge of absorption.", "Coordinates of k are in the reciprocal axes of the conventional cell.", "The remaining notes are on the crystal's structure and ground state.", "In a crystal of molecules, the gap in r²SCAN+rVV10 was typically 35 to 45% narrower than by G₀W₀ in our tests.", "With spin–orbit coupling a gap in r²SCAN+rVV10 is usually too narrow, so it needn't be nearer the real one than the gap without."], "caution": "Some of these results are doubtful; see the notes after them.", "structure": {"cell": {"a": 7.909, "b": 8.318, "c": 11.524, "alpha": 89.35, "beta": 74.42, "gamma": 63.98}, "sites": [["C", "2i", 0.0013, 0.4315, 0.2985], ["C", "2i", 0.0071, 0.4493, 0.8015], ["C", "2i", 0.018, 0.2287, 0.9878], ["C", "2i", 0.0493, 0.9859, 0.697], ["C", "2i", 0.1285, 0.1193, 0.5185], ["C", "2i", 0.1367, 0.8676, 0.2666], ["C", "2i", 0.1497, 0.6138, 0.008], ["C", "2i", 0.1591, 0.5022, 0.0988], ["C", "2i", 0.1779, 0.2927, 0.7964], ["C", "2i", 0.1846, 0.9806, 0.5891], ["C", "2i", 0.1841, 0.1827, 0.8892], ["C", "2i", 0.1843, 0.7305, 0.3392], ["C", "2i", 0.3659, 0.0146, 0.8858], ["H", "2i", 0.0226, 0.1438, 0.0598], ["H", "2i", 0.0895, 0.8759, 0.7514], ["H", "2i", 0.0895, 0.6413, 0.505], ["H", "2i", 0.2198, 0.1244, 0.4313], ["H", "2i", 0.244, 0.8595, 0.1826], ["H", "2i", 0.293, 0.3794, 0.0911], ["H", "2i", 0.3075, 0.2563, 0.7197], ["H", "2i", 0.3256, 0.6119, 0.3161], ["H", "2i", 0.3649, 0.1221, 0.2138], ["O", "2i", 0.1334, 0.5044, 0.6015], ["O", "2i", 0.142, 0.2761, 0.2776], ["O", "2i", 0.3068, 0.6461, 0.8152], ["O", "2i", 0.3728, 0.9112, 0.962], ["O", "2i", 0.4695, 0.4207, 0.9007], ["O", "2i", 0.4851, 0.0076, 0.2095], ["N", "2i", 0.0523, 0.7422, 0.4442], ["N", "2i", 0.3212, 0.5572, 0.9009], ["I", "2i", 0.467, 0.7668, 0.5242]], "relaxed_in": "r²SCAN+rVV10", "starting_structure": "a measured one from the Crystallography Open Database"}, "values": {"refractive_index_at_long_wavelengths": 1.85, "electronic_permittivity": 3.43, "refractive_index_at_589_nm": 1.91, "refractive_index_at_589_nm_by_polarisation": {"at 40° from a": 1.56, "at 37° from c": 2.01, "at 51° from a": 2.13}, "birefringence_at_long_wavelengths": 0.508, "birefringence_at_589_nm": 0.573, "abbe_number": 18, "onset_of_direct_absorption_at_1_per_μm_eV": 3.74, "onset_above_band_gap_eV": 0.66, "onset_of_direct_absorption_at_10_per_μm_eV": 3.93, "direct_absorption_at_589_nm_per_μm": 0, "efficiency_of_an_ideal_solar_cell_0.5_μm_thick_by_direct_absorption_percent": 1.4}, "ground_state": {"method": "r²SCAN+rVV10", "program": "dft", "energy_above_hull_meV_per_atom": 330, "magnetic_order": "none"}, "notes_on_the_results": {"notes": ["Every transition is moved up by 0.84 eV, which makes the least direct gap 3.12 eV, as in HSE06. The band gap in HSE06 is 3.08 eV, and without phonons nothing is absorbed between the two.", "The transition across r²SCAN+rVV10's least direct gap, at the zone-boundary point k = (0, 0, 0.5), is forbidden or nearly so: its Kane energy 2|p|²/m is under 0.01 eV. The first transition at that point whose mean Kane energy is 1 eV or more lies 1.48 eV higher.", "Direct absorption that is under 1 per μm, but can still matter in a thick piece, begins at the least direct gap of 3.12 eV.", "Some polarisation reaches 1 per μm at 3.18 eV, and at 3.88 eV all of them do, a spread of 0.71 eV. The first polarisation lies at 29° from c and the last at 14° from b, 88° apart. In between, the strongest absorption falls back to 0.82 per μm, at 3.56 eV.", "Up to 10 eV, the mean ε₂, smoothed by 0.1 eV, has peaks of 3.9 at 4.7 eV, 4.2 at 5.8 eV, 2.7 at 6.6 eV and 3.7 at 8.8 eV.", "Sunlight (AM1.5G) offers 1.5 mA/cm² above the band gap of 3.08 eV, of which a film 500 nm thick on a mirror, with no reflection at its front, absorbs 0.6. With only the radiative loss of a perfect absorber with that gap, a film's efficiency would be 1.4%.", "Spin–orbit coupling, which is left out, narrows the least direct gap by 0.14 eV, and may move the onsets by as much."]}, "run_times": {"this_property": ["HSE06 single point with band energies (62 atoms, 18 k-points, bands at 7 k-points): 66 s on 32 vCPUs (Intel Xeon).", "r²SCAN+rVV10 single point with independent-particle optics (62 atoms, 32 k-points, 278 bands, k·p interpolation between the k-points): 61 s on 16 vCPUs (AMD EPYC).", "r²SCAN+rVV10 single point with independent-particle optics (62 atoms, 32 k-points, 1 k-point for the optics, 81 empty bands): 59 s on 16 vCPUs (Intel Xeon).", "Together these used 67 vCPU-minutes."]}}